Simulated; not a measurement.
{"formula": "Ca2MgAu4Sn3", "space_group": "P-4m2", "property": "Mössbauer parameters", "of": {"nucleus": "119Sn"}, "method": {"name": "r²SCAN", "program": "dft", "known_error": "In our tests its isomer shifts missed 27 measured ones by 0.12 mm/s on average, and its splittings were typically a quarter off, and too large for tin(II)."}, "notes": ["The parameters are for atoms at rest. Velocities are for the γ ray of 23.87 keV. The splitting has the sign of eQVzz, for the excited level's tabulated quadrupole moment Q of −132 mb (Stone, IAEA, INDC(NDS)-0833, 2021). A site's number counts its element's sites in the structure's order.", "The isomer shift is against CaSnO₃ or SnO₂, from the density at the nucleus by a straight line that is fitted to the measured shifts of 27 sites. How well it ranks similar crystals hasn't been tested.", "Spin–orbit coupling is left out, which can move the gradients at and beside Au and Sn. In our tests it moved some heavy elements' by next to nothing, and Bi's in Bi₂Se₃ by over half.", "Where the asymmetry is near 1, the signs and Vzz's axis say little."], "structure": {"cell": {"a": 4.524, "c": 11.509}, "sites": [["Ca", "2g", 0, 0.5, 0.2631], ["Mg", "1a", 0, 0, 0], ["Au", "1c", 0.5, 0.5, 0.5], ["Au", "1d", 0, 0, 0.5], ["Au", "2g", 0, 0.5, 0.8653], ["Sn", "1b", 0.5, 0.5, 0], ["Sn", "2g", 0, 0.5, 0.636]], "relaxed_in": "r²SCAN", "starting_structure": "a calculated one from the Alexandria database"}, "values": {"sites": {"Sn1": {"isomer_shift_mm_per_s": 1.74, "quadrupole_splitting_mm_per_s": -0.32, "Vzz_1e21_V_per_m2": 3.89, "asymmetry": 0, "Vzz_axis": "along c"}, "Sn2": {"isomer_shift_mm_per_s": 1.81, "quadrupole_splitting_mm_per_s": 0.07, "Vzz_1e21_V_per_m2": -0.78, "asymmetry": 0.82, "Vzz_axis": "at right angles to c"}}, "mean_isomer_shift_mm_per_s": 1.79}, "ground_state": {"method": "r²SCAN", "program": "dft", "energy_above_hull_meV_per_atom": 69, "magnetic_order": "none"}, "notes_on_the_results": {"notes": ["By Löwdin's projections, Sn1's valence shell holds 1.60 s and 3.50 p electrons, of which the p orbital along the axis of Vzz holds 1.10 electrons, and the two across it 1.20 each on average; Sn2's valence shell holds 1.54 s and 3.25 p electrons, of which the p orbital along the axis of Vzz holds 1.10 electrons, and the two across it 1.08 each on average. These counts move charge from anions to cations, so they compare only between sites with like neighbours, and to about 0.03 electron. In our tests an imbalance of under 0.2 electron followed the gradient poorly. In a few test crystals an s electron was worth about +3.6 mm/s of shift, and a p electron −0.4."]}, "run_times": {"this_property": ["r²SCAN single point with electric field gradients (10 atoms, 1,620 k-points): 41 s on 16 vCPUs (Intel Xeon).", "r²SCAN single point with electric field gradients (10 atoms, 784 k-points): 88 s on 4 vCPUs (Intel Xeon).", "r²SCAN single point (10 atoms, 384 k-points): 56 s on 4 vCPUs (Intel Xeon).", "Together these used 21 vCPU-minutes."]}}